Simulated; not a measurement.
{"formula": "FeNiRh2", "space_group": "I4/mmm", "property": "optical response and colour of a metal", "method": {"name": "r²SCAN", "program": "dft", "known_error": "In our tests on 21 metals, its reflectance near 633 nm missed the measured one by 4 percentage points in the median, but by 19 to 28 in copper, TiN and AuAl₂, and in an earlier test by 38 in VN."}, "notes": ["The spectrum is that of independent particles, without local fields or spin–orbit coupling. The free electrons' damping isn't calculated, but taken as 0.1 eV. The transitions between bands are smeared by 0.1 eV, and their lifetimes, which would smooth peaks and dips, are left out.", "A reflectance is a flat surface's at normal incidence, and the colour is that of its mirror reflection in daylight. They and ε are means over polarisations. The film is free-standing and has that mean ε, and the sunlight is AM1.5G. The sphere is far smaller than the wavelength, and a value for a range is a mean over photon energy.", "These are the figures of the magnetic order that is given, and can change much with that order. The plasma energy and colour can be far off if the moments are false. Its magnetic order, with its orbitals, has less symmetry than the structure, and so adds to any difference between polarisations. Domains, or warmth, would average that part out.", "The lowest plasmon is taken as the first energy at which ε₁ rises through zero with an ε₂ under 2, or under 5 if that zero is sharp.", "The remaining notes are on the crystal's structure and ground state.", "r²SCAN puts the magnetic metals Cr, Fe and Co too low in energy beside many of their compounds, so one that has been made can seem unstable, most of all where that element is among its competing phases.", "r²SCAN can give a metal moments that are too large, or that the real one lacks, and can choose the wrong order."], "caution": "The crystal's structure or ground state is in some doubt; see the notes after the results.", "structure": {"cell": {"a": 3.846, "c": 6.872}, "sites": [["Fe", "2a", 0, 0, 0], ["Ni", "2b", 0, 0, 0.5], ["Rh", "4d", 0, 0.5, 0.25]], "relaxed_in": "r²SCAN", "starting_structure": "a calculated one from the Alexandria database"}, "values": {"unscreened_plasma_energy_of_free_electrons_eV": 4.06, "polarisation_of_plasmon_and_onset": "across c", "lowest_plasmon_eV": null, "interband_onset_eV": null, "reflectance_percent": {"450 nm": 72, "550 nm": 74, "633 nm": 73, "650 nm": 73}, "permittivity_at_633_nm": {"ε1": -20, "ε2": 38}, "interband_ε2": {"0.5 eV": 125, "0.75 eV": 117, "1 eV": 100, "1.25 eV": 65, "1.5 eV": 51, "2 eV": 37, "3 eV": 14, "5 eV": 5.3}, "plasmonic_quality_−ε1/ε2_at_633_nm": 0.51, "colour_CIELAB": {"L*": 89, "a*": -1, "b*": 2, "C*": 2}, "sunlight_absorbed_by_an_opaque_piece_percent": 26, "daylight_through_a_10_nm_film_percent": 11, "width_of_hyperbolic_range_eV": null, "absorption_of_a_small_sphere_in_water_um2_per_um3": {"400 to 700 nm": 9.1, "700 to 1350 nm": 2.3}, "mean_interband_ε2_from_800_to_2500_nm": 91}, "ground_state": {"method": "r²SCAN", "program": "dft", "energy_above_hull_meV_per_atom": 52, "magnetic_order": "antiferromagnetic"}, "notes_on_the_results": {"notes": ["The free electrons' plasma energy is 4.06 eV (4.4 across c and 3.4 along c). The plasmon is given for light polarised across c, where the crystal conducts best. That polarisation's ε₁ first rises through zero at 0.43 eV, but with an ε₂ of 137 that is too damped to count as a plasmon. That polarisation has no plasmon up to 24 eV.", "For light polarised across c, the ε₂ of the transitions between bands is already over 1 at 0.3 eV, the lowest energy that is looked at, so no onset is given.", "At 633 nm, depending on the polarisation, it reflects 72% across c and 74% along c, a contrast of 2 points.", "The absorption of a small sphere of it in water has no strong, clear peak between 0.5 and 5 eV, but rises to 91 μm² per μm³ by 5 eV. The sphere's plasmon needs ε₁ near −3.5 and a small ε₂.", "From 0.67 eV to 0.98 eV, ε₁ is negative for one polarisation and positive for another, and that is the widest of several such stretches. But to count as hyperbolic it has to be larger in size than ε₂ in both, and no such range is 0.05 eV wide. Within that stretch it comes nearest at 0.88 eV, where ε is −5.1 + 109i across c and −6.0 + 119i along c.", "The order of its spins splits polarisations that the structure makes alike, so its contrast between polarisations and any hyperbolic range may owe something to that order, and aren't given as values.", "The remaining notes are on the crystal's structure and ground state.", "A non-collinear magnetic order, of which none was calculated, is likely to be lower.", "In its magnetic order, a distortion strains the crystal by up to 0.3%, which is averaged out in the structure that is given."]}, "run_times": {"this_property": ["r²SCAN single point with independent-particle optics (8 atoms, 1,008 k-points, 252-point k-mesh for the optics, 142 bands, k·p interpolation between the k-points, spin-polarised): 90 s on 16 vCPUs (Intel Xeon)."]}}